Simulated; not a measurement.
{"formula": "Ca3Al2Sn4", "space_group": "C2/m", "property": "relaxed structure and formation energy", "method": {"name": "r²SCAN", "program": "dft", "known_error": "On alloys and other crystals with few anions or none in our tests, it missed measured formation enthalpies by 0.05 eV per atom and volumes by 1.5% on average. Its competing phases and elements may have used any of our builds. Put on one zero, their energies agreed within 0.13 meV per atom in nine of ten, but about one magnetic run in fifty ended in another state."}, "notes": ["A learned potential took the relaxation's first steps, and DFT finished it. No distortion of lower symmetry was looked for, except any that an order of spins or orbitals brings, so the crystal may be unstable against one.", "The values with spin–orbit coupling rest on a further run, with no atom moved. All the others leave it out.", "The hull is built from a list of measured and predicted phases of these elements, in the same method. Most of those were relaxed by a learned potential and then loosely by DFT, which in a few left the potential's cell as it was.", "The states at the Fermi level are averaged over about 0.1 eV.", "A label such as Ca1 counts that element's sites, in the structure's order.", "The formation energy is relative to fcc Ca, fcc Al and grey Sn.", "Our list of phases has no other structure of this formula, so none was compared.", "r²SCAN puts grey tin, the reference for Sn, about 0.1 eV per atom too far below white tin, the metal (against the real difference in Mehl et al., arXiv:2010.07168). So a metal's formation energy can be about 0.1 eV too high for each Sn atom, as our fit to measured intermetallics also finds, with a wide scatter. That changes its energy above the hull only where elemental Sn is a competing phase."], "structure": {"cell": {"a": 12.812, "b": 4.399, "c": 9.243, "beta": 110.82}, "sites": [["Ca", "2a", 0, 0, 0], ["Ca", "4i", 0.3833, 0, 0.3115], ["Al", "4i", 0.2917, 0, 0.639], ["Sn", "4i", 0.0895, 0, 0.3838], ["Sn", "4i", 0.2985, 0, 0.9422]], "relaxed_in": "r²SCAN", "before_relaxation": {"source": "a calculated one from the Alexandria database", "space_group": "C2/m", "cell": {"a": 12.562, "b": 4.49, "c": 9.236, "beta": 109.75}, "sites": [["Ca", "2a", 0, 0, 0], ["Ca", "4i", 0.3808, 0, 0.3105], ["Al", "4i", 0.2914, 0, 0.6328], ["Sn", "4i", 0.086, 0, 0.3822], ["Sn", "4i", 0.2985, 0, 0.939]]}}, "values": {"formation_energy_eV_per_atom": -0.478, "energy_above_hull_meV_per_atom": 40, "cohesive_energy_eV_per_atom": 3.42, "band_gap_eV": 0.0, "states_at_fermi_level_per_eV_per_atom": 0.13, "unenhanced_sommerfeld_coefficient_mJ_per_K2_per_mol_of_atoms": 0.32, "density_g_per_cm3": 4.43, "volume_Å3_per_atom": 27.05, "magnetic_order": "none", "formation_energy_with_spin_orbit_eV_per_atom": -0.479, "band_gap_with_spin_orbit_eV": 0.0, "states_at_fermi_level_with_spin_orbit_per_eV_per_atom": 0.14, "dimensions_of_bonding": 3, "is_polar": false, "nearest_neighbours_Å": {"Al–Sn": 2.73, "Ca–Sn": 3.19}, "neighbours": {"Ca1": "6 Sn (4 at 3.29 and 2 at 3.32 Å) [octahedron, angles 83 to 97°]", "Ca2": "7 Sn at 3.19 to 3.49 Å, 3 Al (2 at 3.29 and 1 at 3.61 Å) and 1 Ca at 3.70 Å [1 more Sn at 4.05 Å]", "Al": "4 Sn (2 at 2.73, 1 at 2.77 and 1 at 2.82 Å), 2 Al at 3.26 Å and 3 Ca (2 at 3.29 and 1 at 3.61 Å)", "Sn1": "3 Al (2 at 2.73 and 1 at 2.82 Å) and 5 Ca (3 at 3.32 and 2 at 3.49 Å) [1 more Ca at 4.05 Å]", "Sn2": "1 Al at 2.77 Å, 2 Sn at 2.91 Å and 5 Ca (1 at 3.19, 2 at 3.29 and 2 at 3.45 Å) [1 more Ca at 4.05 Å]"}, "lowest_mixture_of_other_formulas": [{"formula": "Ca3Al2Sn3", "space_group": "Pnma", "share_of_atoms": 0.593, "formation_energy_eV_per_atom": -0.566, "structure_is_by_analogy": true}, {"formula": "CaSn2", "space_group": "R-3m", "share_of_atoms": 0.333, "formation_energy_eV_per_atom": -0.548, "structure_is_by_analogy": true}, {"formula": "Al", "share_of_atoms": 0.074}], "energy_above_that_mixture_meV_per_atom": 40}, "notes_on_the_results": {"notes": ["No moments survive from a start with parallel spins.", "It has no gap, as the valence and conduction bands overlap, by at least 0.36 eV.", "With spin–orbit coupling it has no gap, as the valence and conduction bands overlap by at least 0.34 eV. Without it there is none, as they overlap by at least 0.36 eV. The two overlaps come from different k-points, so a change in them needn't all be the coupling's."]}, "run_times": {"relaxation_and_ground_state": ["The learned potential PET-MAD, first guess at the structure, which DFT may not use (9 atoms): 12 s on 4 vCPUs (AMD EPYC).", "r²SCAN single point, 2 runs (9 atoms): 12 s (144 k-points, light settings) and 14 s (36 k-points, spin-polarised) on 4 vCPUs (AMD EPYC).", "r²SCAN single point, 2 runs (9 atoms): 8 s (400 k-points) and 10 s (144 k-points, spin-polarised, light settings) on 16 vCPUs (AMD EPYC).", "r²SCAN relaxation, 2 runs (9 atoms): 11 s (100 k-points, 6 steps) and 13 s (180 k-points, 5 steps) on 16 vCPUs (AMD EPYC).", "r²SCAN single point with band energies, 3 runs (9 atoms, 225 k-points): from 7 s (bands at 52 k-points) to 12 s (bands at 290 k-points) on 16 vCPUs (AMD EPYC), summing to 30 s.", "r²SCAN single point with density of states (9 atoms, 100 k-points, 800-point k-mesh for the density of states): 15 s on 16 vCPUs (AMD EPYC).", "r²SCAN+SOC single point with density of states (9 atoms, 100 k-points, 800-point k-mesh for the density of states): 1.8 min on 16 vCPUs (AMD EPYC).", "r²SCAN+SOC single point with band energies (9 atoms, 100 k-points, bands at 14 k-points): 13 s on 16 vCPUs (AMD EPYC).", "Together these used 58 vCPU-minutes."]}}